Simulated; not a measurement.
{"formula": "HfB2", "space_group": "P6/mmm", "property": "relaxed structure and ground state", "method": {"name": "RPBE", "program": "dft", "in_general": "The crystal is relaxed with density functional theory in a plane-wave PAW code, using RPBE, a GGA functional, with spin. DFT starts from a learned potential's guess (PET-MAD or PET-OMat) where that lies near the starting structure, and from the starting structure too where the guess goes far. A few collinear magnetic orders are tried wherever a moment survives, and the relaxation keeps the starting symmetry unless such an order lowers it. All this is at 0 K, for perfectly ordered crystals, without zero-point energy, spin–orbit coupling, a Hubbard U or long-range dispersion forces."}, "structure": {"cell": {"a": 3.163, "c": 3.508}, "sites": [["Hf", "1a", 0, 0, 0], ["B", "2d", "1/3", "2/3", 0.5]], "relaxed_in": "RPBE", "starting_structure": "a measured one from the Crystallography Open Database", "before_relaxation": {"space_group": "P6/mmm", "cell": {"a": 3.14, "c": 3.48}, "sites": [["Hf", "1a", 0, 0, 0], ["B", "2d", "1/3", "2/3", 0.5]]}}, "values": {"volume_Å3_per_atom": 10.13, "density_g_per_cm3": 10.94, "formation_energy_eV_per_atom": -0.98, "band_gap_eV": 0.0, "magnetic_order": "none"}, "measured": ["Measured at an unlisted temperature: a = 3.140 Å and c = 3.480 Å (Holleck, Journal of Nuclear Materials, 1967; COD 1510711). The relaxed volume is 2.3% larger."], "notes_on_the_results": {"notes": ["Relaxed HfB₂: space group P6/mmm, 3 atoms in the primitive cell, 10.13 Å³ per atom, 10.94 g/cm³", "Neighbours: Hf has 12 B at 2.53 Å and 8 Hf (6 at 3.16 and 2 at 3.51 Å). B has 3 B at 1.83 Å and 6 Hf at 2.53 Å.", "Formation energy: −0.980 eV per atom, from hcp Hf (space group P6_3/mmc) and α-rhombohedral B (space group R-3m).", "Magnetism: no moments. No lower state came from starting with parallel spins.", "Band gap (RPBE): none, so it is a metal. Its electrons could fill whole bands, but these overlap the next by at least 1.23 eV. The density of states at the Fermi level, averaged over about 0.1 eV, is 0.09 per eV per atom."]}, "run_times": {"this_calculation": ["RPBE single point, 4 runs (3 atoms): from 1 s (448 k-points, spin-polarised) to 3 s (1,210 k-points, spin-polarised, light settings) on 4 vCPUs (AMD EPYC), summing to 7 s.", "RPBE relaxation, 2 runs (3 atoms): 4 s (1,584 k-points, 5 steps) and 13 s (8,379 k-points, 6 steps) on 4 vCPUs (AMD EPYC).", "RPBE single point with band energies (3 atoms, 1,617 k-points, bands at 500 k-points): 3 s on 4 vCPUs (AMD EPYC).", "Together these used 1.8 vCPU-minutes."]}}